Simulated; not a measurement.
{"formula": "SrIrSi", "space_group": "P2_13", "property": "electric field gradients and quadrupole couplings", "method": {"name": "r²SCAN", "program": "dft", "known_error": "These runs use's own PAW data, which differ from the ground state's."}, "notes": ["The gradients are for atoms at rest. Vzz is the tensor's principal value of largest size. A coupling is the size of eQVzz/h, for the isotope's tabulated quadrupole moment Q (Stone, IAEA, INDC(NDS)-0833, 2021).", "Spin–orbit coupling is left out, which can move the gradients at and beside Ir. In our tests it moved some heavy elements' by next to nothing, and Bi's in Bi₂Se₃ by over half."], "caution": "Some of these results are doubtful; see the notes after them.", "values": {"sites": {"Sr": {"Vzz_1e21_V_per_m2": -1.43, "asymmetry": 0.0, "isotope": "87Sr", "quadrupole_coupling_size_MHz": 10.6, "highest_NQR_line_MHz": 1.76}, "Ir": {"Vzz_1e21_V_per_m2": 25.9, "asymmetry": 0.0, "Vzz_axis": "along ⟨111⟩", "isotope": "191Ir", "quadrupole_coupling_size_MHz": 511, "highest_NQR_line_MHz": 256}, "Si": {"Vzz_1e21_V_per_m2": 5.51, "asymmetry": 0.0}}}, "structure": {"cell": {"a": 6.479}, "sites": [["Sr", "4a", 0.1098, 0.1098, 0.1098], ["Ir", "4a", 0.8382, 0.8382, 0.8382], ["Si", "4a", 0.4028, 0.4028, 0.4028]], "relaxed_in": "r²SCAN", "starting_structure": "a calculated one from the Alexandria database"}, "ground_state": {"method": "r²SCAN", "program": "dft", "energy_above_hull_meV_per_atom": 33, "magnetic_order": "none"}, "notes_on_the_results": {"notes": ["Among the atoms of Ir, Vzz lies along 4 different directions.", "By Löwdin's projections in the DFT code, Ir's d orbitals hold 8.23 electrons, and dxy + dx²−y² − (dxz + dyz)/2 − dz² is −0.31, with z along the axis of Vzz. These counts move charge from anions to cations, so they compare only between sites with like neighbours, and to about 0.03 electron. A positive imbalance makes Vzz more positive, but uneven p orbitals, which aren't counted, often outweigh it.", "The gradient at Ir is less sure than the known error says.", "At Sr and Si, a coarser mesh of k-points may change the gradient by up to a quarter, or by 0.04 × 10²¹ V/m² where it is small.", "The remaining notes are on the crystal's structure and ground state.", "The crystal lies 33 meV per atom above another structure of this formula, one from OQMD in space group P4/nmm."]}, "run_times": {"this_property": ["r²SCAN single point with electric field gradients (12 atoms, 686 k-points): 22 s on 4 vCPUs (Intel Xeon).", "r²SCAN single point with electric field gradients on a coarser k-mesh as a check (12 atoms, 432 k-points): 17 s on 4 vCPUs (Intel Xeon).", "r²SCAN single point (12 atoms, 432 k-points): 29 s on 4 vCPUs (AMD EPYC).", "Together these used 4.5 vCPU-minutes."]}}